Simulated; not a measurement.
{"formula": "CrPdAs", "space_group": "P-62m", "property": "magnetocrystalline anisotropy and orbital moments", "method": {"name": "r²SCAN with spin–orbit coupling, in the projected form, by second variation, summed by tetrahedra, without the spins' canting", "program": "dft", "known_error": "On 20 ferromagnetic metals in our tests, given their measured structures and orders, it had the measured easy direction for 16 and the anisotropy constant within a factor of two for 10, but another order can reverse its sign. r²SCAN has no unique form for spins that can tilt. On 60 random magnets with small cells, in the DFT code but with smearing, older PAW data and coarser k-meshes, the spin–orbit part in its multicollinear form, which we trust less, differed from the projected form's by a median of 21%, and had the other sign for 6."}, "notes": ["These values belong to the calculated collinear order, which may well not be the real one, and another order would have others.", "The anisotropy field is 2K/M, the magnetic hardness is √(K/μ₀M²), and the bound on the energy product is for a coercivity as large as that field.", "The anisotropy is for 0 K, and includes the dipolar energy. We haven't tested the orbital moments against measurements.", "An element's sites are numbered as they come in the structure.", "The remaining notes are on the crystal's structure and ground state.", "r²SCAN puts the magnetic metals Cr, Fe and Co too low in energy beside many of their compounds, so one that has been made can seem unstable, most of all where that element is among its competing phases.", "r²SCAN can give a metal moments that are too large, or that the real one lacks, and can choose the wrong order.", "r²SCAN's large moments on Cr made several metals' volumes over 5% too large in our tests."], "values": {"anisotropy_constant_MJ_per_m3": 0.29, "anisotropy_energy_meV_per_magnetic_atom": 0.084, "easy_axis": "c", "direction_is_clear_of_the_k_point_error": true, "anisotropy_field_T": 0.92, "magnetic_hardness_parameter": 0.76, "bound_on_the_energy_product_kJ_per_m3": 125, "spin_magnetisation_T": 0.79, "orbital_moments_μB": {"spins along c": {"Cr": -0.012, "Pd": 0.007, "As1": 0.003, "As2": 0.003}, "spins along a": {"Cr": -0.012, "Pd": 0.015, "As1": 0.003, "As2": 0.004}}}, "structure": {"cell": {"a": 6.629, "c": 3.684}, "sites": [["Cr", "3f", 0.2707, 0, 0], ["Pd", "3g", 0.6146, 0, 0.5], ["As", "1b", 0, 0, 0.5], ["As", "2c", "1/3", "2/3", 0]], "relaxed_in": "r²SCAN", "starting_structure": "a calculated one from the Open Quantum Materials Database"}, "ground_state": {"method": "r²SCAN", "program": "dft", "energy_above_hull_meV_per_atom": 63, "magnetic_order": "ferromagnetic"}, "notes_on_the_results": {"notes": ["Spin–orbit coupling is added to the collinear state by second variation. In r²SCAN the spin moments within atomic spheres are Cr 3.05, Pd −0.06, As1 −0.17, As2 −0.19 μB.", "The easy axis is c. Spins at right angles to it, along a, cost 0.084 meV per magnetic atom more, so K = 0.290 MJ/m³, to within about 0.021 from the k-points and how they are summed.", "In meV per magnetic atom, the energy along a less that along c is made of +0.086 from spin–orbit coupling in second variation with smearing, −0.001 from removing the smearing and −0.001 from the dipolar fields between the atoms (without a sample's shape). Half the change in each element's spin–orbit energy is Cr +0.078, Pd +0.040, As −0.033. That splits what two elements cause together equally between them, and would add up to the first part if second order were exact.", "Orbital moments are means over a site's atoms, projected on orthogonalised (Löwdin) atomic orbitals, in second variation, and positive where parallel to the atom's spin.", "The dipolar part is summed over the spin density of the run without spin–orbit coupling. It leaves out each atom's field on itself, taking an atom to be all the points that lie nearest to it. With touching spheres as the atoms, it would be +0.003 meV per magnetic atom, in place of −0.001.", "In its projected form, r²SCAN sees the spin density only along the direction that is being tested, so a tilt of the spins away from that direction has no exchange field. Symmetry lets the spins cant when they lie along some of these directions. The projected form leaves out the energy of that canting, which can exceed the whole anisotropy, and reverse its sign.", "The finest k-mesh has 2,880 points. The directions' energies are summed on it by tetrahedra, which have no smearing but converge more slowly with the k-mesh. The density, the spin and orbital moments and the elements' shares have a Gaussian smearing of 0.1 eV. The PAW data and the cutoff, of 528 eV, are the defaults of the DFT code.", "The remaining notes are on the crystal's structure and ground state.", "Another structure of this formula, one from the Materials Project in space group P-62m too but with its atoms arranged differently, lies 62 meV per atom below the crystal."]}, "run_times": {"this_property": ["r²SCAN single point (9 atoms, 360 k-points, spin-polarised): 74 s on 4 vCPUs (Intel Xeon).", "NumPy and SciPy, dipolar sum over the spin density: 10 s on 4 vCPUs (Intel Xeon).", "r²SCAN single point with force-theorem magnetic anisotropy, continued from the converged state (9 atoms, 360 k-points, 2,880-point k-mesh for the non-self-consistent bands, spin-polarised): 8.1 min on 4 vCPUs (Intel Xeon).", "Together these used 38 vCPU-minutes."]}}